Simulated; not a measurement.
{"formula": "CeHf3O8", "space_group": "P-1", "property": "elastic stiffness", "method": {"name": "r²SCAN, from the stresses under strains of about 1% with the atoms relaxed, at 0 K", "program": "dft", "known_error": "In our tests of r²SCAN on semiconductors and insulators without moments, the bulk modulus was typically 6% from the measured one (167 crystals), and the shear modulus 4%, mostly too high (57)."}, "notes": ["The constants are the independent ones, in Voigt's notation, with x along a and y in the plane of a and b.", "The first three moduli are a polycrystal's, as Hill's means of Reuss's and Voigt's bounds, and they give the sound speeds and the Debye temperature. The hydrostatic bulk modulus is a single crystal's, in the limit of zero pressure. The minimum conductivity is Cahill's estimate of what vibrations alone would carry in the same solid fully disordered, at high temperature, and isn't the crystal's.", "An elastically stable crystal can still have unstable vibrations.", "The values leave out spin–orbit coupling.", "The remaining notes are on the crystal's structure and ground state.", "The gap in r²SCAN is typically 20 to 30% too narrow, by our tests."], "caution": "Some of these results are doubtful; see the notes after them.", "structure": {"cell": {"a": 5.239, "b": 5.429, "c": 10.404, "alpha": 89.47, "beta": 88.98, "gamma": 82.34}, "sites": [["Ce", "2i", 0.2369, 0.2131, 0.2633], ["Hf", "2i", 0.2225, 0.7101, 0.4822], ["Hf", "2i", 0.2289, 0.2222, 0.7698], ["Hf", "2i", 0.2333, 0.7095, 0.9865], ["O", "2i", 0.0119, 0.4838, 0.1216], ["O", "2i", 0.0455, 0.9601, 0.1212], ["O", "2i", 0.0505, 0.465, 0.6238], ["O", "2i", 0.065, 0.9808, 0.6203], ["O", "2i", 0.4281, 0.9067, 0.8629], ["O", "2i", 0.4434, 0.8539, 0.3464], ["O", "2i", 0.4483, 0.3687, 0.4094], ["O", "2i", 0.4683, 0.3985, 0.8906]], "relaxed_in": "r²SCAN", "starting_structure": "an ordered model of a disordered alloy, made by putting other elements into a structure from the Materials Project or the Crystallography Open Database and relaxing it with the learned potential PET-OMat"}, "values": {"bulk_modulus_GPa": 130, "shear_modulus_GPa": 67.7, "young_modulus_GPa": 173, "poisson_ratio": 0.28, "elastically_stable": true, "elastic_constants_GPa": {"C11": 319, "C12": 81.9, "C13": 106, "C22": 268, "C23": 76.9, "C33": 255, "C44": 69.4, "C55": 91.5, "C66": 41.0, "C14": 24.9, "C15": -9.5, "C16": -47.2, "C24": 29.7, "C25": -6.6, "C26": -16.7, "C34": 16.4, "C35": 14.6, "C36": -40.3, "C45": 5.3, "C46": 4.9, "C56": 17.3}, "density_g_per_cm3": 9.1, "hydrostatic_bulk_modulus_GPa": 108, "bulk_modulus_bounds_GPa": [108, 152], "shear_modulus_bounds_GPa": [56.5, 78.9], "universal_anisotropy_index": 2.4, "bulk_over_shear_modulus": 1.93, "young_moduli_along_x_y_z_GPa": [233, 228, 182], "linear_compressibilities_along_x_y_z_per_TPa": [2.78, 2.74, 3.7], "longitudinal_sound_speed_km_per_s": 4.92, "transverse_sound_speed_km_per_s": 2.73, "mean_sound_speed_km_per_s": 3.04, "debye_temperature_K": 393, "minimum_lattice_thermal_conductivity_W_per_m_K": 1.1}, "ground_state": {"method": "r²SCAN", "program": "dft", "energy_above_hull_meV_per_atom": 62, "magnetic_order": "none"}, "notes_on_the_results": {"notes": ["The crystal is so anisotropic that its polycrystal's moduli are only a rough guide."]}, "run_times": {"this_property": ["r²SCAN relaxation in a fixed cell for the elastic constants, 13 runs (24 atoms, 64 k-points): from 60 s (4 steps) to 1.8 min (8 steps) on 16 vCPUs (AMD EPYC), summing to 20 min."]}}